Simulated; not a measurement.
{"formula": "La2Mg4RuAg", "space_group": "Amm2", "property": "relaxed structure and formation energy", "method": {"name": "r²SCAN", "program": "dft", "known_error": "On alloys and other crystals with few anions or none in our tests, it missed measured formation enthalpies by 0.05 eV per atom and volumes by 1.5% on average. Its competing phases and elements may have used one too. Put on one zero, their energies agreed within 0.13 meV per atom in nine of ten, but about one magnetic run in fifty ended in another state."}, "notes": ["A learned potential took the relaxation's first steps, and DFT finished it. No distortion of lower symmetry was looked for, except any that an order of spins or orbitals brings, so the crystal may be unstable against one.", "The hull is built from a list of measured and predicted phases of these elements, in the same method. Most of those were relaxed by a learned potential and then loosely by DFT, which in a few left the potential's cell as it was.", "In our tests the cohesive energies of 22 transition metals missed by 0.4 eV per atom on average, and a compound carries its elements' errors in proportion.", "The states at the Fermi level are averaged over about 0.1 eV.", "A label such as La1 counts that element's sites, in the structure's order.", "Our list of phases has no other structure of this formula, so none was compared."], "values": {"formation_energy_eV_per_atom": -0.216, "energy_above_hull_meV_per_atom": 9, "cohesive_energy_eV_per_atom": 3.2, "band_gap_eV": 0.0, "states_at_fermi_level_per_eV_per_atom": 0.71, "unenhanced_sommerfeld_coefficient_mJ_per_K2_per_mol_of_atoms": 1.67, "density_g_per_cm3": 4.97, "volume_Å3_per_atom": 24.41, "magnetic_order": "none", "dimensions_of_bonding": 3, "is_polar": true, "nearest_neighbours_Å": {"La–Ru": 2.37, "Mg–Ru": 2.78, "Mg–Ag": 2.8, "La–Ag": 3.01}, "neighbours": {"La1": "1 Ru at 2.37 Å and 10 Mg (4 at 3.45, 4 at 3.52 and 2 at 3.53 Å)", "La2": "3 Ag (1 at 3.01 and 2 at 3.21 Å) and 10 Mg (2 at 3.40, 4 at 3.55 and 4 at 3.65 Å)", "Mg1": "2 Ru at 2.78 Å, 1 Ag at 2.80 Å, 4 Mg (1 at 3.07, 2 at 3.13 and 1 at 3.39 Å) and 5 La (2 at 3.45, 1 at 3.53 and 2 at 3.55 Å)", "Mg2": "1 Ru at 2.89 Å, 2 Ag at 2.94 Å, 4 Mg (2 at 3.13, 1 at 3.36 and 1 at 3.39 Å) and 5 La (1 at 3.40, 2 at 3.52 and 2 at 3.65 Å)", "Ru": "1 La at 2.37 Å and 6 Mg (4 at 2.78 and 2 at 2.89 Å)", "Ag": "6 Mg (2 at 2.80 and 4 at 2.94 Å) and 3 La (1 at 3.01 and 2 at 3.21 Å)"}, "lowest_mixture_of_other_formulas": [{"formula": "LaMg2Ag", "space_group": "Cmcm", "share_of_atoms": 0.5, "formation_energy_eV_per_atom": -0.238, "structure_is_from": "OQMD"}, {"formula": "LaMg2Ru", "space_group": "Pnma", "share_of_atoms": 0.5, "formation_energy_eV_per_atom": -0.213, "structure_is_by_analogy": true}], "energy_above_that_mixture_meV_per_atom": 9}, "structure": {"cell": {"a": 8.094, "b": 4.603, "c": 10.481}, "sites": [["La", "2a", 0, 0, 0], ["La", "2b", 0.5, 0, 0.1015], ["Mg", "4c", 0.1895, 0, 0.6965], ["Mg", "4c", 0.2926, 0, 0.3832], ["Ru", "2a", 0, 0, 0.2259], ["Ag", "2b", 0.5, 0, 0.8148]], "relaxed_in": "r²SCAN", "before_relaxation": {"source": "a calculated one from the Open Quantum Materials Database", "space_group": "Amm2", "cell": {"a": 8.186, "b": 4.527, "c": 10.462}, "sites": [["La", "2a", 0, 0, 0], ["La", "2b", 0.5, 0, 0.1068], ["Mg", "4c", 0.1891, 0, 0.6995], ["Mg", "4c", 0.2927, 0, 0.3908], ["Ru", "2a", 0, 0, 0.2393], ["Ag", "2b", 0.5, 0, 0.8184]]}}, "notes_on_the_results": {"notes": ["The formation energy is relative to double hcp La, hcp Mg, hcp Ru and fcc Ag.", "No lower state came from starting with parallel or opposed spins."]}, "run_times": {"relaxation_and_ground_state": ["The learned potential PET-MAD, first guess at the structure, which DFT may not use (8 atoms): 9 s on 4 vCPUs (Intel Xeon).", "r²SCAN single point, 6 runs (8 atoms): from 18 s (192 k-points, light settings) to 50 s (192 k-points, spin-polarised, light settings) on 4 vCPUs (AMD EPYC), summing to 3.7 min.", "r²SCAN single point, 4 runs (16 atoms, 96 k-points, spin-polarised, light settings): 22 to 36 s each on 16 vCPUs (AMD EPYC), summing to 1.9 min.", "r²SCAN relaxation (8 atoms, 240 k-points, 6 steps): 16 s on 16 vCPUs (AMD EPYC).", "r²SCAN single point with band energies (8 atoms, 240 k-points, bands at 193 k-points): 18 s on 16 vCPUs (AMD EPYC).", "Together these used 55 vCPU-minutes."]}}